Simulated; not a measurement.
{"property": "binding energies and charge levels of a defect pair", "host": "β-Si₃N₄", "formula": "Si3N4", "space_group": "P6_3/m", "defect": "Ge on a site of Si next to a vacancy of N", "symbol": "Ge_Si–v_N", "method": "The defects' values and the gaps are calculated by DFT, and not measured. The main ones are the hybrid HSE06's, with PBE0's and r²SCAN's beside them where those were obtained. The program is the DFT code, a plane-wave PAW code, at 420 eV, with one mean-value k-point in each supercell. In every functional the cell is held at r²SCAN's lattice, and the host's sites and the distances between them are r²SCAN's. At each charge r²SCAN relaxed many starts in the small cell (sites, bonds made or broken, spins and random moves), and the best of those in the main cell. HSE06 then relaxed the best few at the charges that might be stable, with further starts where a carrier might settle on one atom. PBE0, whose gap is wider, relaxed HSE06's lowest states again. Charged cells have Kumagai and Oba's correction (Phys. Rev. B 89, 195205), by our own code, with the static permittivity. Band edges are the perfect crystal's in the same functional, a hybrid's from a coarse mesh plus r²SCAN's change to a fine one, and they aren't shifted to the measured gap. As a check of the size, r²SCAN's lowest structures were relaxed again in the large cell. There is no spin–orbit coupling, dispersion term or vibrational energy. Each run's spin is collinear and fixed. Open shells with no net spin were tried only on dangling bonds in a covalent crystal, or where some moments had turned over by themselves. Holes on separate anions were mostly tried only with parallel spins, so their net spin is undecided.", "known_error": "Against 60 measured levels of pairs, most of them in Si and none a deep one in an oxide, this method's HSE06 missed by 0.09 eV on average and by at most 0.42, so close levels or spins may be in the wrong order, and 14 of the 60 came out metastable or at or beyond a band's edge. Against 18 measured binding energies HSE06 missed by 0.21 eV on average and by at most 0.74, nearly always binding too strongly. Other functionals' values weren't checked against measurements. Levels in wide-gap oxides and nitrides are probably less sure, since they move with the share of exact exchange. The large cell moved about 95% of r²SCAN's levels and bindings by 0.09 eV or less, though it tends to move a layered host's further. Searching 61 defects again, with three times the random moves, found a lower state in HSE06 for 5 of them, by 0.2 to 0.5 eV, and at 7 of 183 stable charges.", "definitions": "The two parts are nearest neighbours of their kinds of site, and an interstitial lies beside its partner or on an atom beside it. A binding energy is the separate parts' energy less the pair's, so it's positive where they attract. At a fixed charge the parts share it in the cheapest way that their counted states allow, which may leave a hole (h⁺) or an electron (e⁻) to the crystal. At a given Fermi level each has its own stable charge, and electrons come and go at that level. A neutral defect is the lowest of its neutral state and its charged ones with their carriers given to the crystal, at the band's edge or self-trapped. Each charge has the lowest sites, shape and spin that were found for it, so a level may join states on unlike sites. Levels are thermodynamic. Stable charges, structures and unlabelled values are HSE06's. A level at or just beyond an edge is of a localised state, and may lie inside the real gap, above all where HSE06's is too narrow. Another functional's values are for the same charges, from its own valence band, and may lie outside its own gap. They're left out where no such state was obtained in it, or its lowest isn't counted. A state isn't counted if a carrier has over 30% of its weight spread on the far half of the atoms, so shallow, hydrogen-like levels are missing, and such a donor or acceptor shows as charged across the gap. Nor is one in which the host breaks down at an extreme charge, by joining its anions with more holes than the parts bring or by further atoms leaving their sites, though most that have a milder charge's shape do count, as do most pairs with v_O at +2. Such states weren't searched in full. A state's energy is its cell's less the perfect cell's, with its electrons exchanged at the valence band's top and no reservoir for its atoms. Its nearest atoms are in Å from its middle. An atom's moment is the spin in its share of the cell, which can be a neighbour's dangling bond's. A small v is a vacancy.", "notes_with_values_in_HSE06_unless_they_name_another_method": [], "band_gap_eV": {"HSE06": 5.78, "PBE0": 6.54, "r2SCAN": 4.99}, "binding_energies": {"at_fixed_charge": [{"reaction": "Ge_Si(0) + v_N(+3) → Ge_Si–v_N(+3)", "binding_eV": {"HSE06": 0.24, "PBE0": 0.24, "r2SCAN": 0.25, "r2SCAN_in_the_large_cell": 0.32}}, {"reaction": "Ge_Si(0) + v_N(+1) → Ge_Si–v_N(+1)", "binding_eV": {"HSE06": 1.03, "PBE0": 1.04, "r2SCAN": 0.96, "r2SCAN_in_the_large_cell": 0.98}}, {"reaction": "Ge_Si(0) + v_N(0) → Ge_Si–v_N(0)", "binding_eV": {"HSE06": 1.17, "PBE0": 1.17, "r2SCAN": 1.23, "r2SCAN_in_the_large_cell": 1.22}}, {"reaction": "Ge_Si(0) + v_N(-1) → Ge_Si–v_N(-1)", "binding_eV": {"HSE06": 1.21, "PBE0": 1.21, "r2SCAN": 1.29, "r2SCAN_in_the_large_cell": 1.27}}, {"reaction": "Ge_Si(0) + v_N(-2) → Ge_Si–v_N(-2)", "binding_eV": {"HSE06": 1.52, "PBE0": 1.52, "r2SCAN": 1.58, "r2SCAN_in_the_large_cell": 1.56}}, {"reaction": "Ge_Si(-2) + v_N(-1) → Ge_Si–v_N(-3)", "binding_eV": {"HSE06": 1.18, "PBE0": 1.18, "r2SCAN": 1.21, "r2SCAN_in_the_large_cell": 1.19}}], "by_fermi_level_in_HSE06": [{"fermi_level": "the valence band's top", "reaction": "Ge_Si(0) + v_N(+3) → Ge_Si–v_N(+3)", "binding_eV": {"HSE06": 0.24}}, {"fermi_level": "mid-gap", "reaction": "Ge_Si(0) + v_N(0) → Ge_Si–v_N(0)", "binding_eV": {"HSE06": 1.17}}, {"fermi_level": "the conduction band's bottom", "reaction": "Ge_Si(-2) + v_N(-3) → Ge_Si–v_N(-3) + 2 e⁻", "binding_eV": {"HSE06": 0.09}}], "between_neutral_defects_in_HSE06": {"binding_eV": {"HSE06": 1.17}, "with_their_carriers_in_the_crystal": []}}, "stable_charges_in_HSE06": [3, 1, 0, -1, -2, -3], "charge_transition_levels": [{"transition": "(+3/+1)", "above_valence_band_eV": {"HSE06": 0.16, "PBE0": 0.54, "r2SCAN": -0.47, "r2SCAN_in_the_large_cell": -0.42}, "below_conduction_band_in_HSE06_eV": 5.62}, {"transition": "(+1/0)", "above_valence_band_eV": {"HSE06": 2.71, "PBE0": 3.09, "r2SCAN": 1.95, "r2SCAN_in_the_large_cell": 1.97}, "below_conduction_band_in_HSE06_eV": 3.07}, {"transition": "(0/-1)", "above_valence_band_eV": {"HSE06": 2.97, "PBE0": 3.35, "r2SCAN": 2.41, "r2SCAN_in_the_large_cell": 2.43}, "below_conduction_band_in_HSE06_eV": 2.81}, {"transition": "(-1/-2)", "above_valence_band_eV": {"HSE06": 4.74, "PBE0": 5.14, "r2SCAN": 4.04, "r2SCAN_in_the_large_cell": 4.05}, "below_conduction_band_in_HSE06_eV": 1.03}, {"transition": "(-2/-3)", "above_valence_band_eV": {"HSE06": 4.78, "PBE0": 5.16, "r2SCAN": 4.09, "r2SCAN_in_the_large_cell": 4.09}, "below_conduction_band_in_HSE06_eV": 0.99}], "levels_of_metastable_charges_between": [{"transition": "(+3/+2)", "above_valence_band_eV": {"HSE06": 0.57, "r2SCAN": -0.19}, "below_conduction_band_in_HSE06_eV": 5.21}], "parts_alone": {"Ge_Si": {"stable_charges_in_HSE06": [0, -2], "charge_transition_levels": [{"transition": "(0/-2)", "above_valence_band_eV": {"HSE06": 4.74, "PBE0": 5.13, "r2SCAN": 4.03, "r2SCAN_in_the_large_cell": 4.03}, "below_conduction_band_in_HSE06_eV": 1.03}], "levels_of_metastable_charges_between": [{"transition": "(0/-1)", "above_valence_band_eV": {"HSE06": 5.65, "r2SCAN": 4.94}, "below_conduction_band_in_HSE06_eV": 0.13}, {"transition": "(-1/-2)", "above_valence_band_eV": {"HSE06": 3.84, "r2SCAN": 3.12}, "below_conduction_band_in_HSE06_eV": 1.94}]}, "v_N": {"stable_charges_in_HSE06": [3, 1, 0, -1, -2, -3], "charge_transition_levels": [{"transition": "(+3/+1)", "above_valence_band_eV": {"HSE06": 0.55, "PBE0": 0.94, "r2SCAN": -0.11, "r2SCAN_in_the_large_cell": -0.09}, "below_conduction_band_in_HSE06_eV": 5.22}, {"transition": "(+1/0)", "above_valence_band_eV": {"HSE06": 2.85, "PBE0": 3.23, "r2SCAN": 2.21, "r2SCAN_in_the_large_cell": 2.21}, "below_conduction_band_in_HSE06_eV": 2.93}, {"transition": "(0/-1)", "above_valence_band_eV": {"HSE06": 3.01, "PBE0": 3.39, "r2SCAN": 2.47, "r2SCAN_in_the_large_cell": 2.47}, "below_conduction_band_in_HSE06_eV": 2.77}, {"transition": "(-1/-2)", "above_valence_band_eV": {"HSE06": 5.05, "PBE0": 5.44, "r2SCAN": 4.34, "r2SCAN_in_the_large_cell": 4.34}, "below_conduction_band_in_HSE06_eV": 0.73}, {"transition": "(-2/-3)", "above_valence_band_eV": {"HSE06": 5.42, "PBE0": 5.81, "r2SCAN": 4.84, "r2SCAN_in_the_large_cell": 4.86}, "below_conduction_band_in_HSE06_eV": 0.36}], "levels_of_metastable_charges_between": [{"transition": "(+3/+2)", "above_valence_band_eV": {"HSE06": 1.06, "PBE0": 1.45, "r2SCAN": 0.28, "r2SCAN_in_the_large_cell": 0.32}, "below_conduction_band_in_HSE06_eV": 4.71}, {"transition": "(+2/+1)", "above_valence_band_eV": {"HSE06": 0.05, "PBE0": 0.43, "r2SCAN": -0.51, "r2SCAN_in_the_large_cell": -0.51}, "below_conduction_band_in_HSE06_eV": 5.73}]}}, "states": [{"method": "HSE06", "charge": 3, "stable_for_fermi_levels_eV": [0.0, 0.16], "net_spin_μB": 0, "structure": "One Ge lies 0.69 Å from a 4-fold site of Si, with 3 N at 1.75 Å. A 3-fold site of N is empty, 2.42 Å from the Ge.", "energy_eV": {"HSE06": -3271.601}, "of_which_Kumagai_Oba_correction_eV": 1.853, "nearest_atoms": ["Ge 1.11 0.48 0.00", "N 0.26 2.01 0.00", "N 1.42 -0.28 -1.54", "N 1.42 -0.28 1.54", "Si -1.37 -2.90 0.00", "Si -3.07 0.96 0.00"]}, {"method": "HSE06", "charge": 2, "stable_for_fermi_levels_eV": null, "net_spin_μB": 1, "structure": "One Ge lies on a 4-fold site of Si, with 3 N at 1.82 Å. A 3-fold site of N is empty, 1.69 Å from the Ge. Its largest moments, in μB, are 0.43 on Ge and 0.10 on N.", "energy_eV": {"HSE06": -3271.035}, "of_which_Kumagai_Oba_correction_eV": 0.808}, {"method": "HSE06", "charge": 1, "stable_for_fermi_levels_eV": [0.16, 2.71], "net_spin_μB": 0, "structure": "One Ge lies on a 4-fold site of Si, with 3 N at 1.85 to 1.89 Å. A 3-fold site of N is empty, 1.50 Å from the Ge. Of the host's other atoms, these have drawn together: Si–Si from 3.00 to 2.51 Å and N–Si from 3.11 to 1.93 Å.", "energy_eV": {"HSE06": -3271.289}, "of_which_Kumagai_Oba_correction_eV": 0.191, "nearest_atoms": ["Ge -0.02 0.44 -0.61", "Si -0.01 0.56 2.00", "N -1.45 1.59 -0.83", "N 1.44 1.57 -0.81", "N 0.04 -0.49 -2.25", "Si 0.22 -3.06 0.61"], "next_state_found": {"method": "HSE06", "higher_by_eV": {"HSE06": 0.12}, "net_spin_μB": 0, "structure": "One Ge lies on a 4-fold site of Si, with 3 N at 1.86 to 1.87 Å. A 3-fold site of N is empty, 1.47 Å from the Ge."}}, {"method": "HSE06", "charge": 0, "stable_for_fermi_levels_eV": [2.71, 2.97], "net_spin_μB": 1, "structure": "One Ge lies 0.45 Å from a 4-fold site of Si, with 3 N at 1.90 to 1.95 Å. A 3-fold site of N is empty, 1.28 Å from the Ge. Its largest moments, in μB, are 0.30 on Si, 0.23 on Si and 0.10 on Ge.", "energy_eV": {"HSE06": -3268.583}, "of_which_Kumagai_Oba_correction_eV": 0, "nearest_atoms": ["Ge 0.60 0.22 0.00", "Si -2.01 0.93 0.00", "Si -0.71 -2.05 0.00", "N 1.76 -0.07 -1.48", "N 1.76 -0.07 1.48", "N 0.75 2.17 0.00"], "next_state_found": {"method": "HSE06", "higher_by_eV": {"HSE06": 0.17}, "net_spin_μB": 1, "structure": "One Ge lies 0.38 Å from a 4-fold site of Si, with 3 N at 1.88 to 1.90 Å. A 3-fold site of N is empty, 1.35 Å from the Ge. Its largest moments, in μB, are 0.29 on Si and 0.28 on Si."}}, {"method": "HSE06", "charge": -1, "stable_for_fermi_levels_eV": [2.97, 4.74], "net_spin_μB": 0, "structure": "One Ge lies on a 4-fold site of Si, with 3 N at 1.85 to 1.91 Å. A 3-fold site of N is empty, 1.63 Å from the Ge. Of the host's other atoms, these have drawn together: Si–Si from 3.05 to 2.51 Å.", "energy_eV": {"HSE06": -3265.617}, "of_which_Kumagai_Oba_correction_eV": 0.206, "nearest_atoms": ["Ge 0.04 -0.38 -0.72", "Si -0.20 1.76 0.84", "Si -0.01 -0.32 2.23", "N -0.03 0.42 -2.39", "N 1.44 -1.64 -0.80", "N -1.44 -1.59 -0.75"], "next_state_found": {"method": "HSE06", "higher_by_eV": {"HSE06": 0.02}, "net_spin_μB": 0, "structure": "One Ge lies 0.69 Å from a 4-fold site of Si, with 3 N at 1.97 to 2.17 Å and 2 Si at 2.42 to 2.47 Å. A 3-fold site of N is empty, 1.05 Å from the Ge."}}, {"method": "HSE06", "charge": -2, "stable_for_fermi_levels_eV": [4.74, 4.78], "net_spin_μB": 1, "structure": "One Ge lies 0.65 Å from a 4-fold site of Si, with 3 N at 2.01 to 2.15 Å and 2 Si at 2.43 Å. A 3-fold site of N is empty, 1.10 Å from the Ge. Its largest moments, in μB, are 0.34 on Ge, 0.12 on Si and 0.12 on Si.", "energy_eV": {"HSE06": -3260.873}, "of_which_Kumagai_Oba_correction_eV": 0.835, "nearest_atoms": ["Ge 0.40 0.37 0.00", "Si -1.05 -0.84 1.52", "Si -1.05 -0.84 -1.52", "N 2.24 -0.45 0.00", "N 1.03 1.66 1.60", "N 1.04 1.66 -1.60"], "next_state_found": {"method": "HSE06", "higher_by_eV": {"HSE06": 0.11}, "net_spin_μB": 1, "structure": "One Ge lies on a 4-fold site of Si, with 3 N at 1.92 to 1.95 Å. A 3-fold site of N is empty, 1.50 Å from the Ge. Of the host's other atoms, these have drawn together: Si–Si from 3.05 to 2.56 Å. Its largest moments, in μB, are 0.25 on Si, 0.22 on Si and 0.15 on Ge."}}, {"method": "HSE06", "charge": -3, "stable_for_fermi_levels_eV": [4.78, 5.78], "net_spin_μB": 0, "structure": "One Ge lies between the sites, with 2 N at 2.22 to 2.23 Å and 2 Si at 2.37 Å. A 3-fold site of N is empty, 1.24 Å from the Ge. A 4-fold site of Si is empty, 1.41 Å from the Ge. The two empty sites are 1.73 Å apart.", "energy_eV": {"HSE06": -3256.092}, "of_which_Kumagai_Oba_correction_eV": 1.9, "nearest_atoms": ["Ge -0.46 0.49 0.00", "Si -1.19 -1.19 1.50", "Si -1.19 -1.19 -1.51", "N 2.35 -0.84 -0.01", "N 0.91 1.28 1.55", "N 0.92 1.28 -1.56"], "next_state_found": {"method": "HSE06", "higher_by_eV": {"HSE06": 0.11}, "net_spin_μB": 0, "structure": "One Ge lies 0.75 Å from a 4-fold site of Si, with 3 N at 2.16 to 2.34 Å and 2 Si at 2.39 Å. A 3-fold site of N is empty, 1.10 Å from the Ge."}}, {"method": "HSE06", "charge": -4, "stable_for_fermi_levels_eV": null, "net_spin_μB": 1, "structure": "One Ge lies between the sites, with 2 Si at 2.26 to 2.27 Å and 3 N at 2.45 to 2.91 Å. A 3-fold site of N is empty, 1.05 Å from the Ge. A 4-fold site of Si is empty, 1.22 Å from the Ge. The two empty sites are 1.73 Å apart. Its largest moments, in μB, are 0.40 on Ge, 0.10 on Si and 0.10 on Si.", "energy_eV": {"HSE06": -3250.057}, "of_which_Kumagai_Oba_correction_eV": 3.339}, {"method": "HSE06", "charge": -5, "stable_for_fermi_levels_eV": null, "net_spin_μB": 0, "structure": "One Ge lies between the sites, with 3 Si at 2.22 to 2.63 Å and 2 N at 2.72 to 2.73 Å. A 3-fold site of N is empty, 1.08 Å from the Ge. A 4-fold site of Si is empty, 1.59 Å from the Ge. The two empty sites are 1.73 Å apart.", "energy_eV": {"HSE06": -3243.994}, "of_which_Kumagai_Oba_correction_eV": 5.107}], "search": {"charges_tried": [-5, -4, -3, -2, -1, 0, 1, 2, 3, 4, 5], "r2SCAN_relaxations_in_the_small_cell": 496, "r2SCAN_relaxations_in_the_main_cell": 62, "HSE06_relaxations": 25}, "host_crystal": {"lattice": "relaxed in r²SCAN", "primitive_cell_Å": ["0.0000 0.0000 -2.9056", "3.8027 -6.5865 0.0000", "-7.6055 0.0000 0.0000"], "atoms_Å": ["Si -4.0126 -3.9121 -2.1792", "Si 0.2099 -2.6744 -0.7264", "Si 1.3817 -5.4311 -0.7264", "Si -5.1844 -1.1554 -2.1792", "Si -2.2112 -1.5190 -2.1792", "Si -1.5916 -5.0676 -0.7264", "N -3.8027 -2.1955 -2.1792", "N 0.0000 -4.3910 -0.7264", "N -2.4278 -4.6168 -2.1792", "N -1.3750 -1.9697 -0.7264", "N -4.8211 -4.4109 -0.7264", "N 1.0184 -2.1756 -2.1792", "N 1.4094 -6.3806 -2.1792", "N -5.2121 -0.2059 -0.7264"], "static_permittivity_in_r2SCAN_xx_yy_zz": [7.7, 7.7, 7.7], "supercells": {"small": {"atoms": 84, "nearest_image_Å": 9.6}, "main": {"atoms": 168, "nearest_image_Å": 13.2, "matrix": [[0, 2, 1], [0, 1, -1], [-4, -1, 0]], "k_point": [0.105, -0.188, -0.292]}, "large": {"atoms": 336, "nearest_image_Å": 16.3}}}, "run_times": ["search of many r²SCAN relaxations, four at a time, in the small cell, 15 runs (83 to 84 atoms): 328 to 922 s each on 16 vCPUs (AMD EPYC).", "r²SCAN relaxation, in the main cell, 65 runs: 42 to 282 s each on 8 vCPUs (AMD EPYC, Intel Xeon).", "HSE06 band edges, in the primitive cell (14 atoms): 13 s on 32 vCPUs (AMD EPYC).", "r²SCAN band edges, in the primitive cell, 2 runs (14 atoms): 4 to 16 s each on 32 vCPUs (AMD EPYC).", "HSE06 relaxation, in the main cell, 26 runs: 5 to 15 s each on one H100.", "r²SCAN relaxation, in the large cell: 35 s on 32 vCPUs (AMD EPYC).", "r²SCAN relaxation, in the large cell, 6 runs: 5 to 8 s each on one H100.", "PBE0 relaxation, in the main cell, 7 runs: 5 to 9 s each on one H100.", "PBE0 band edges, in the primitive cell (14 atoms): 11 s on 32 vCPUs (AMD EPYC)."]}